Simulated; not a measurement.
{"material": "Re on β-Ga₂O₃(001)", "family": "contacts to zinc oxide and gallium oxide", "design": {"semiconductor": "beta-Ga2O3", "face": "(001)", "contact": "Re"}, "name": "Re on β-Ga₂O₃(001)", "semiconductor": "beta-Ga2O3", "semiconductor_face": "(001)", "contact": "Re", "contact_structure": "hcp", "contact_space_group": "P6_3/mmc", "spin": "none, so any magnetic order is left out", "terminating_element": null, "segregated_element": null, "method": "Periodic cells of alternating semiconductor and contact, each with two interfaces and its own orientation of the contact, which takes the strain. The learned potential PET-MAD chose each cell's endings and arrangement. The DFT code then relaxed all but the semiconductor's middle in r²SCAN (PAW, 480 eV). A barrier joins r²SCAN's Fermi level to the bulk's HSE06 band edges through the electrostatic potential in that middle. It and the interface energy are means of the cell's two interfaces. The interface energy is against the bulk semiconductor and the strained contact, whose strain energy is the learned potential's, at the chemical potentials given, which are in the middle of any range that is left free, and against the pure element for any added atoms. That with no reservoir has each cell at the potentials that favour it least, of those that the two crystals allow. A relaxation has settled once its forces are under 0.12 eV/Å and the next step promises under 0.03 eV, or once they are under 0.35 eV/Å and two steps have gained under 0.03 eV.", "check_against_measurements": {"summary": "This method failed its comparison with measurements on such contacts. Against published electron barriers of 28 contacts on ZnO and β-Ga₂O₃, it was 0.57 eV off (root mean square), and 0.28 eV too low on average. The difference between two contacts was 0.75 eV off, which is worse than the 0.25 eV of predicting none, as it makes barriers vary with the metal far more than measured ones do. Compounds and interface energies are unchecked. That comparison came before the search was made to favour stoichiometric faces, and a rerun of most of its cases was still worse than predicting none. The calculated gaps of ZnO and β-Ga₂O₃ are only 2.50 and 4.19 eV, against a measured 3.35 (as quoted in Allen's thesis, University of Canterbury, 2008) and 4.88 (as quoted by Mock et al., Physical Review B 96, 245205, 2017), so hole barriers are probably too low. So these values are this method's, and aren't known to be a real contact's.", "properties": {}}, "notes": ["with one cell, the barrier is that of the arrangement found, and another search could give a different one", "every interface is clean and at 0 K; the search lets the outer 3 to 4 Å of each crystal mix, which for a reactive metal can take up most or all of the contact, as that may be only 11 Å thick", "the search is short and can miss the lowest arrangement, and the barriers have no image lowering or band bending", "the k-mesh is shifted to leave out the zone's centre, so states at a band's very edge aren't sampled; a negative barrier means that the Fermi level lies in the band, and its size is rough", "in choosing the cells, any more or less O than a stoichiometric face has was priced at whichever end of the semiconductor's range of chemical potentials favours it least"], "caution": "Some of these results are doubtful; see the notes after them.", "electron_barrier_eV": 0.62, "hole_barrier_eV": 3.57, "hse06_band_gap_eV": 4.19, "interface_energy_J_per_m2": 2.46, "interface_energy_with_no_reservoir_J_per_m2": 2.46, "values_are": "means over the cells", "cells_without_a_result": 0, "barrier_standard_error_eV": 0.27, "barrier_standard_error_is": "from the 0.27 eV by which such a contact's cells usually scatter", "chemical_potentials_against_the_elements_eV": {"Ga": -2.61, "O": -1.74, "Re": 0.0}, "cells": [{"contact_face": "(0001)", "contact_strains_percent": [4.8, -1.9], "area_angstrom2": 74.5, "formula": "Ga64O96Re66", "electron_barrier_eV": 0.62, "hole_barrier_eV": 3.57, "interface_energy_J_per_m2": 2.46, "k_mesh": [4, 4, 1], "largest_force_eV_per_angstrom": 0.083, "relaxation_settled": true, "thickest_mixed_layer_angstrom": 0.0, "contact_atoms": 66, "contact_atoms_over_3.6_angstrom_from_the_semiconductors": 42, "structure_from_the_learned_potential": {"lattice_angstrom": [[4.557, 6.128, 0.0], [-7.596, 6.128, 0.0], [0.919, -2.348, 36.068]], "species": ["Re", "Re", "Re", "Re", "Re", "Re", "Re", "Re", "Re", "Re", "Re", "Re", "Re", "Re", "Re", "Re", "Re", "Re", "Re", "Re", "Re", "Re", "O", "O", "O", "O", "Ga", "Ga", "Ga", "Ga", "O", "O", "O", "O", "Ga", "Ga", "Ga", "Ga", "O", "O", "O", "O", "O", "O", "O", "O", "Ga", "Ga", "Ga", "Ga", "O", "O", "O", "O", "Ga", "Ga", "Ga", "Ga", "O", "O", "O", "O", "O", "O", "O", "O", "Ga", "Ga", "Ga", "Ga", "O", "O", "O", "O", "Ga", "Ga", "Ga", "Ga", "O", "O", "O", "O", "O", "O", "O", "O", "Ga", "Ga", "Ga", "Ga", "O", "O", "O", "O", "Ga", "Ga", "Ga", "Ga", "O", "O", "O", "O", "O", "O", "O", "O", "Ga", "Ga", "Ga", "Ga", "O", "O", "O", "O", "Ga", "Ga", "Ga", "Ga", "O", "O", "O", "O", "O", "O", "O", "O", "Ga", "Ga", "Ga", "Ga", "O", "O", "O", "O", "Ga", "Ga", "Ga", "Ga", "O", "O", "O", "O", "O", "O", "O", "O", "Ga", "Ga", "Ga", "Ga", "O", "O", "O", "O", "Ga", "Ga", "Ga", "Ga", "O", "O", "O", "O", "O", "O", "O", "O", "Ga", "Ga", "Ga", "Ga", "O", "O", "O", "O", "Ga", "Ga", "Ga", "Ga", "O", "O", "O", "O", "Re", "Re", "Re", "Re", "Re", "Re", "Re", "Re", "Re", "Re", "Re", "Re", "Re", "Re", "Re", "Re", "Re", "Re", "Re", "Re", "Re", "Re", "Re", "Re", "Re", "Re", "Re", "Re", "Re", "Re", "Re", "Re", "Re", "Re", "Re", "Re", "Re", "Re", "Re", "Re", "Re", "Re", "Re", "Re"], "cartesian_positions_angstrom": [[-4.816, 9.427, -14.773], [-2.29, 8.307, -14.799], [-4.49, 3.848, -14.735], [2.686, 6.126, -14.691], [0.481, 1.646, -14.685], [-2.394, 11.117, -14.681], [-2.141, 5.555, -14.676], [-4.632, 6.625, -14.638], [0.341, 4.442, -14.627], [0.21, 7.187, -14.64], [-1.99, 2.773, -14.619], [-3.236, 9.613, -12.704], [-0.782, 8.527, -12.665], [4.31, 6.296, -12.595], [-5.581, 7.854, -12.56], [-0.352, 2.977, -12.553], [-2.88, 4.133, -12.56], [-2.999, 6.887, -12.56], [-0.508, 5.768, -12.523], [1.967, 4.543, -12.528], [1.749, 7.562, -12.51], [-5.477, 5.181, -12.502], [2.66, 6.141, -11.29], [-6.024, 6.474, -10.819], [-3.036, 6.496, -10.599], [-0.127, 6.059, -10.564], [-4.449, 3.537, -10.361], [-1.628, 3.496, -10.285], [1.566, 3.384, -10.262], [-3.0, 9.48, -10.221], [1.525, 8.285, -10.103], [-0.075, 2.382, -9.977], [-1.358, 8.542, -9.916], [-4.55, 8.553, -9.602], [1.395, 6.516, -9.445], [-1.531, 6.653, -9.419], [-4.507, 6.666, -9.413], [0.102, 0.558, -9.382], [-3.004, 10.899, -8.929], [-4.544, 4.744, -8.884], [1.537, 4.68, -8.838], [-1.579, 4.653, -8.809], [3.041, 6.749, -8.234], [-6.052, 6.775, -8.096], [-0.025, 6.723, -8.066], [-3.006, 6.759, -8.044], [3.038, 4.837, -7.437], [-3.035, 4.824, -7.428], [-6.063, 4.834, -7.435], [-0.021, 4.812, -7.41], [-3.051, 2.892, -7.221], [0.002, 2.896, -7.186], [-1.526, 9.069, -7.154], [-4.543, 9.098, -7.021], [-1.531, 1.939, -6.83], [-0.011, 8.091, -6.787], [-3.033, 8.097, -6.755], [-6.062, 8.114, -6.761], [-3.035, 11.345, -6.298], [-4.554, 5.174, -6.286], [1.516, 5.204, -6.284], [-1.523, 5.162, -6.269], [-0.003, 7.614, -5.037], [-1.522, 1.486, -5.064], [-3.034, 7.589, -5.018], [-6.078, 7.592, -5.028], [-3.038, 10.878, -4.484], [-4.557, 4.751, -4.484], [1.519, 4.751, -4.484], [-1.519, 4.751, -4.484], [0.0, 3.757, -4.196], [-4.557, 9.885, -4.196], [-3.038, 3.757, -4.196], [-1.519, 9.885, -4.196], [0.0, 1.848, -3.866], [-4.557, 7.976, -3.866], [1.519, 7.976, -3.866], [-1.519, 7.976, -3.866], [-3.038, 12.213, -3.178], [-4.557, 6.085, -3.178], [1.519, 6.085, -3.178], [-1.519, 6.085, -3.178], [0.0, 8.141, -2.462], [-1.519, 2.013, -2.462], [-3.038, 8.141, -2.462], [-6.076, 8.141, -2.462], [0.0, 6.251, -1.775], [3.038, 6.251, -1.775], [-3.038, 6.251, -1.775], [-6.076, 6.251, -1.775], [0.0, 4.341, -1.445], [3.038, 4.341, -1.445], [-3.038, 4.341, -1.445], [-1.519, 10.469, -1.445], [0.0, 9.476, -1.156], [-1.519, 3.348, -1.156], [-3.038, 9.476, -1.156], [1.519, 3.348, -1.156], [0.0, 0.476, -0.616], [-4.557, 6.604, -0.616], [1.519, 6.604, -0.616], [-1.519, 6.604, -0.616], [0.0, 9.008, 0.616], [-1.519, 2.88, 0.616], [-3.038, 9.008, 0.616], [1.519, 2.88, 0.616], [0.0, 0.008, 1.156], [-4.557, 6.136, 1.156], [1.519, 6.136, 1.156], [-1.519, 6.136, 1.156], [0.0, 5.143, 1.445], [3.038, 5.143, 1.445], [-3.038, 5.143, 1.445], [-6.076, 5.143, 1.445], [0.0, 3.233, 1.775], [-4.557, 9.361, 1.775], [-3.038, 3.233, 1.775], [-1.519, 9.361, 1.775], [0.0, 1.343, 2.462], [-4.557, 7.471, 2.462], [1.519, 7.471, 2.462], [-1.519, 7.471, 2.462], [0.0, 9.527, 3.178], [-1.519, 3.399, 3.178], [-3.038, 9.527, 3.178], [1.519, 3.399, 3.178], [0.0, 7.636, 3.866], [-1.519, 1.509, 3.866], [-3.038, 7.636, 3.866], [-6.076, 7.636, 3.866], [0.0, 5.727, 4.196], [3.038, 5.727, 4.196], [-3.038, 5.727, 4.196], [-6.076, 5.727, 4.196], [-4.557, 4.734, 4.484], [-1.519, 4.734, 4.484], [-3.038, 10.861, 4.484], [1.519, 4.734, 4.484], [0.003, 1.871, 5.065], [-4.554, 7.998, 5.038], [1.521, 8.021, 5.028], [-1.524, 8.023, 5.018], [-4.561, 4.311, 6.285], [-1.523, 4.267, 6.298], [-3.035, 10.451, 6.269], [1.522, 4.279, 6.284], [1.505, 7.498, 6.76], [-1.524, 7.513, 6.754], [-4.545, 7.523, 6.788], [0.013, 1.419, 6.831], [-0.013, 6.512, 7.014], [-3.031, 6.543, 7.154], [3.038, 6.588, 7.187], [-6.063, 6.593, 7.221], [3.058, 4.673, 7.41], [-3.052, 4.65, 7.434], [-1.523, 10.789, 7.427], [-0.001, 4.647, 7.437], [-1.551, 8.853, 8.039], [-4.531, 8.89, 8.068], [-3.062, 2.708, 8.093], [-0.005, 2.737, 8.236], [-2.978, 10.96, 8.809], [1.504, 4.805, 8.836], [-4.572, 4.741, 8.88], [-1.556, 4.714, 8.93], [-1.625, 2.801, 9.386], [-0.05, 8.944, 9.41], [-3.024, 8.955, 9.417], [1.642, 2.973, 9.451], [-0.007, 7.054, 9.588], [-3.197, 7.067, 9.919], [3.116, 7.104, 9.984], [-6.077, 7.33, 10.108], [-1.554, 6.136, 10.219], [1.473, 6.102, 10.258], [-2.924, 12.117, 10.28], [-4.661, 5.942, 10.356], [-4.422, 9.55, 10.566], [-1.518, 9.101, 10.593], [-3.101, 3.014, 10.809], [0.4, 3.358, 11.28], [-3.622, 4.313, 12.495], [1.309, 1.936, 12.501], [-4.029, 9.867, 12.517], [1.084, 4.956, 12.524], [-1.544, 8.746, 12.562], [-6.214, 5.368, 12.561], [3.409, 6.529, 12.551], [1.04, 7.772, 12.565], [-1.24, 3.209, 12.602], [-3.762, 7.091, 12.662], [-1.301, 6.014, 12.698], [-7.105, 6.735, 14.614], [-4.75, 8.445, 14.636], [2.717, 5.064, 14.626], [0.094, 9.01, 14.639], [-2.146, 4.516, 14.682], [-2.401, 10.079, 14.682], [-1.984, 1.73, 14.687], [0.37, 3.381, 14.691], [-4.606, 5.655, 14.733], [-2.248, 7.328, 14.79], [0.276, 6.205, 14.776], [-1.485, 8.794, 16.939], [-6.222, 5.43, 16.942], [3.464, 6.528, 16.926], [0.984, 7.677, 16.942], [-3.877, 7.1, 16.95], [1.243, 2.066, 16.922], [-1.225, 3.194, 16.921], [-3.724, 4.314, 16.924], [-3.992, 9.885, 16.929], [1.13, 4.843, 16.941], [-1.37, 5.963, 16.965], [-2.398, 10.092, 19.145], [-7.086, 6.758, 19.142], [-1.957, 1.729, 19.124], [0.101, 8.971, 19.149], [-4.752, 8.441, 19.126], [0.369, 3.401, 19.139], [-2.136, 4.491, 19.127], [-4.608, 5.61, 19.126], [2.731, 5.093, 19.145], [0.255, 6.186, 19.113], [-2.254, 7.323, 19.102]]}, "structure_relaxed_in_r2scan": {"lattice_angstrom": [[4.557, 6.128, 0.0], [-7.596, 6.128, 0.0], [0.948, -2.245, 36.134]], "species": ["Re", "Re", "Re", "Re", "Re", "Re", "Re", "Re", "Re", "Re", "Re", "Re", "Re", "Re", "Re", "Re", "Re", "Re", "Re", "Re", "Re", "Re", "O", "O", "O", "O", "Ga", "Ga", "Ga", "Ga", "O", "O", "O", "O", "Ga", "Ga", "Ga", "Ga", "O", "O", "O", "O", "O", "O", "O", "O", "Ga", "Ga", "Ga", "Ga", "O", "O", "O", "O", "Ga", "Ga", "Ga", "Ga", "O", "O", "O", "O", "O", "O", "O", "O", "Ga", "Ga", "Ga", "Ga", "O", "O", "O", "O", "Ga", "Ga", "Ga", "Ga", "O", "O", "O", "O", "O", "O", "O", "O", "Ga", "Ga", "Ga", "Ga", "O", "O", "O", "O", "Ga", "Ga", "Ga", "Ga", "O", "O", "O", "O", "O", "O", "O", "O", "Ga", "Ga", "Ga", "Ga", "O", "O", "O", "O", "Ga", "Ga", "Ga", "Ga", "O", "O", "O", "O", "O", "O", "O", "O", "Ga", "Ga", "Ga", "Ga", "O", "O", "O", "O", "Ga", "Ga", "Ga", "Ga", "O", "O", "O", "O", "O", "O", "O", "O", "Ga", "Ga", "Ga", "Ga", "O", "O", "O", "O", "Ga", "Ga", "Ga", "Ga", "O", "O", "O", "O", "O", "O", "O", "O", "Ga", "Ga", "Ga", "Ga", "O", "O", "O", "O", "Ga", "Ga", "Ga", "Ga", "O", "O", "O", "O", "Re", "Re", "Re", "Re", "Re", "Re", "Re", "Re", "Re", "Re", "Re", "Re", "Re", "Re", "Re", "Re", "Re", "Re", "Re", "Re", "Re", "Re", "Re", "Re", "Re", "Re", "Re", "Re", "Re", "Re", "Re", "Re", "Re", "Re", "Re", "Re", "Re", "Re", "Re", "Re", "Re", "Re", "Re", "Re"], "cartesian_positions_angstrom": [[-4.829, 9.334, -14.753], [-2.333, 8.227, -14.795], [-4.517, 3.779, -14.724], [2.662, 6.043, -14.688], [0.438, 1.532, -14.742], [-2.43, 11.011, -14.692], [-2.172, 5.464, -14.691], [-4.65, 6.538, -14.683], [0.311, 4.354, -14.68], [0.16, 7.084, -14.707], [-2.015, 2.695, -14.68], [-3.25, 9.551, -12.696], [-0.768, 8.494, -12.722], [4.313, 6.24, -12.625], [-5.601, 7.799, -12.664], [-0.357, 2.934, -12.651], [-2.851, 4.072, -12.585], [-3.024, 6.844, -12.554], [-0.529, 5.708, -12.54], [1.932, 4.493, -12.567], [1.718, 7.472, -12.597], [-5.472, 5.116, -12.491], [2.622, 6.132, -11.33], [-5.998, 6.448, -10.781], [-3.044, 6.487, -10.595], [-0.14, 6.15, -10.591], [-4.485, 3.504, -10.312], [-1.621, 3.461, -10.273], [1.555, 3.376, -10.276], [-3.011, 9.497, -10.218], [1.497, 8.352, -9.97], [-0.068, 2.364, -9.942], [-1.397, 8.561, -9.807], [-4.567, 8.56, -9.589], [1.386, 6.546, -9.467], [-1.538, 6.674, -9.419], [-4.519, 6.679, -9.42], [0.128, 0.559, -9.37], [-3.012, 10.91, -8.871], [-4.542, 4.753, -8.838], [1.53, 4.706, -8.842], [-1.561, 4.67, -8.794], [3.043, 6.766, -8.211], [-6.053, 6.794, -8.058], [-0.022, 6.741, -8.052], [-3.01, 6.779, -8.032], [3.042, 4.863, -7.454], [-3.032, 4.852, -7.431], [-6.06, 4.857, -7.426], [-0.02, 4.838, -7.426], [-3.045, 2.929, -7.134], [-0.0, 2.929, -7.13], [-1.52, 9.099, -7.076], [-4.541, 9.126, -6.99], [-1.527, 1.951, -6.832], [-0.007, 8.104, -6.787], [-3.033, 8.119, -6.76], [-6.058, 8.141, -6.76], [-3.037, 11.362, -6.27], [-4.55, 5.204, -6.261], [1.518, 5.21, -6.271], [-1.52, 5.188, -6.251], [-0.001, 7.626, -5.02], [-1.52, 1.501, -5.048], [-3.036, 7.612, -5.006], [-6.077, 7.617, -5.014], [-3.038, 10.878, -4.484], [-4.557, 4.751, -4.484], [1.519, 4.751, -4.484], [-1.519, 4.751, -4.484], [0.0, 3.757, -4.196], [-4.557, 9.885, -4.196], [-3.038, 3.757, -4.196], [-1.519, 9.885, -4.196], [0.0, 1.848, -3.866], [-4.557, 7.976, -3.866], [1.519, 7.976, -3.866], [-1.519, 7.976, -3.866], [-3.038, 12.213, -3.178], [-4.557, 6.085, -3.178], [1.519, 6.085, -3.178], [-1.519, 6.085, -3.178], [0.0, 8.141, -2.462], [-1.519, 2.013, -2.462], [-3.038, 8.141, -2.462], [-6.076, 8.141, -2.462], [0.0, 6.251, -1.775], [3.038, 6.251, -1.775], [-3.038, 6.251, -1.775], [-6.076, 6.251, -1.775], [0.0, 4.341, -1.445], [3.038, 4.341, -1.445], [-3.038, 4.341, -1.445], [-1.519, 10.469, -1.445], [0.0, 9.476, -1.156], [-1.519, 3.348, -1.156], [-3.038, 9.476, -1.156], [1.519, 3.348, -1.156], [0.0, 0.476, -0.616], [-4.557, 6.604, -0.616], [1.519, 6.604, -0.616], [-1.519, 6.604, -0.616], [0.0, 9.008, 0.616], [-1.519, 2.88, 0.616], [-3.038, 9.008, 0.616], [1.519, 2.88, 0.616], [0.0, 0.008, 1.156], [-4.557, 6.136, 1.156], [1.519, 6.136, 1.156], [-1.519, 6.136, 1.156], [0.0, 5.143, 1.445], [3.038, 5.143, 1.445], [-3.038, 5.143, 1.445], [-6.076, 5.143, 1.445], [0.0, 3.233, 1.775], [-4.557, 9.361, 1.775], [-3.038, 3.233, 1.775], [-1.519, 9.361, 1.775], [0.0, 1.343, 2.462], [-4.557, 7.471, 2.462], [1.519, 7.471, 2.462], [-1.519, 7.471, 2.462], [0.0, 9.527, 3.178], [-1.519, 3.399, 3.178], [-3.038, 9.527, 3.178], [1.519, 3.399, 3.178], [0.0, 7.636, 3.866], [-1.519, 1.509, 3.866], [-3.038, 7.636, 3.866], [-6.076, 7.636, 3.866], [0.0, 5.727, 4.196], [3.038, 5.727, 4.196], [-3.038, 5.727, 4.196], [-6.076, 5.727, 4.196], [-4.557, 4.734, 4.484], [-1.519, 4.734, 4.484], [-3.038, 10.861, 4.484], [1.519, 4.734, 4.484], [0.001, 1.853, 5.049], [-4.556, 7.984, 5.022], [1.519, 7.994, 5.014], [-1.522, 7.999, 5.007], [-4.565, 4.28, 6.261], [-1.52, 4.249, 6.27], [-3.036, 10.423, 6.25], [1.519, 4.274, 6.271], [1.5, 7.47, 6.761], [-1.524, 7.491, 6.76], [-4.55, 7.508, 6.788], [0.008, 1.402, 6.833], [-0.016, 6.484, 6.989], [-3.037, 6.512, 7.078], [3.038, 6.554, 7.129], [-6.069, 6.555, 7.14], [3.06, 4.644, 7.426], [-3.054, 4.625, 7.426], [-1.525, 10.758, 7.432], [-0.004, 4.619, 7.456], [-1.548, 8.83, 8.034], [-4.535, 8.869, 8.055], [-3.062, 2.689, 8.06], [-0.004, 2.714, 8.213], [-2.994, 10.939, 8.795], [1.512, 4.776, 8.841], [-4.571, 4.728, 8.839], [-1.548, 4.698, 8.873], [-1.646, 2.792, 9.373], [-0.038, 8.927, 9.422], [-3.019, 8.933, 9.421], [1.651, 2.938, 9.47], [0.009, 7.047, 9.592], [-3.164, 7.046, 9.814], [3.107, 7.114, 9.944], [-6.055, 7.264, 9.991], [-1.547, 6.11, 10.221], [1.483, 6.103, 10.279], [-2.936, 12.143, 10.277], [-4.63, 5.971, 10.317], [-4.415, 9.462, 10.592], [-1.513, 9.118, 10.598], [-3.116, 3.028, 10.781], [0.418, 3.346, 11.326], [-3.638, 4.357, 12.493], [1.322, 1.997, 12.589], [-4.028, 9.892, 12.543], [1.109, 4.981, 12.567], [-1.531, 8.757, 12.556], [-6.261, 5.4, 12.585], [3.397, 6.541, 12.651], [1.045, 7.803, 12.666], [-1.27, 3.234, 12.627], [-3.785, 7.106, 12.722], [-1.304, 6.05, 12.698], [-7.096, 6.779, 14.678], [-4.717, 8.514, 14.705], [2.73, 5.119, 14.68], [0.095, 9.064, 14.685], [-2.125, 4.589, 14.694], [-2.382, 10.136, 14.692], [-1.954, 1.813, 14.743], [0.38, 3.429, 14.687], [-4.595, 5.695, 14.724], [-2.221, 7.374, 14.796], [0.275, 6.267, 14.756], [-1.483, 8.785, 16.992], [-6.206, 5.427, 17.015], [3.473, 6.539, 16.997], [0.99, 7.682, 17.01], [-3.856, 7.086, 16.986], [1.263, 2.077, 16.982], [-1.215, 3.209, 16.981], [-3.696, 4.328, 16.993], [-3.98, 9.885, 17.023], [1.134, 4.871, 17.004], [-1.341, 5.988, 17.027], [-2.391, 10.143, 19.152], [-7.079, 6.813, 19.136], [-1.958, 1.796, 19.118], [0.09, 9.024, 19.142], [-4.741, 8.481, 19.13], [0.373, 3.466, 19.11], [-2.123, 4.567, 19.143], [-4.596, 5.67, 19.123], [2.726, 5.146, 19.152], [0.249, 6.266, 19.148], [-2.266, 7.364, 19.108]]}}], "notes_on_the_results": {"notes": ["the valence edge is the highest level on the k-mesh, without spin–orbit coupling, so the gap and the hole barrier may be a little over this method's converged values"]}, "run_times": ["structure search with the learned potential PET-MAD (226 atoms): 1,658 s on 16 vCPUs (AMD EPYC).", "r²SCAN relaxation (226 atoms): 788 s on 16 vCPUs (Intel Xeon).", "r²SCAN single point (226 atoms): 336 s on 60 vCPUs (AMD EPYC)."]}